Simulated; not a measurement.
{"material": "amorphous Si₆₉Al₂₀Zr₁₁ oxynitride with 31% N", "nominal_atomic_percent": {"Al": 7.56, "N": 19.28, "O": 42.91, "Si": 26.09, "Zr": 4.16}, "how_its_cells_were_made": "The learned potential PET-MAD-S 1.6 cooled 6 melts of about 100 atoms (starting temperature 3900 to 4100 K) at 86 to 91 K/ps, with its pressure corrected to DFT's, to 45% of their starting temperature, and then to 300 K in a few ps. VASP, in r²SCAN+rVV10 without spin, then relaxed each glass's atoms and volume at 0 K. Springs kept the hot anions from pairing. So fast a quench leaves more disorder than a real glass has, and the composition may really crystallise or unmix.", "cells": 6, "density": {"method": "The volume that VASP's r²SCAN+rVV10 gave after the learned potential's quench.", "known_error": "It was 4% from the measured density (root mean square) in 45 oxide glasses and dense films.", "g_per_cm3": 3.07}, "thermal_conductivity": {"method": "Calculated by the harmonic theory of Allen and Feldman, in r²SCAN+rVV10 without spin, by our plane-wave PAW DFT code. That relaxed each cell's atoms again at its volume, to 0.003 eV/Å, and found its force constants by perturbation theory, at 500 eV and Γ. They were interpolated to 4×4×4 wavevectors, with the long-ranged forces of the Born charges. A mode's diffusivity sums its couplings to the others by the heat flux, and we gave that sum's delta function a Gaussian's standard deviation of 1.5 to 1.6 meV, which is four spacings of the lower half of the modes. The modes have Bose–Einstein statistics, and the structure is frozen at every temperature. Anharmonicity, the long free paths of sound waves, any electrons' heat and a film's interfaces are left out.", "known_error": "It usually reads low, and it failed its check on films. For about 55 bulk oxide glasses at room temperature, it gave a median 0.8 of the measured value, and 0.65 to 1.1 for eight in ten. About a quarter of those were measured as diffusivities, which we multiplied by our own heat capacities. For 19 oxide and nitride films the median was 0.8 too, but that range was 0.5 to 1.6, and it predicted the changes between one laboratory's films no better than assuming none. In–Zn and In–Ga–Zn oxides read 0.45 to 0.75, and no oxide of Hf or Zr could be checked. Other temperatures are nearly unchecked, and the cold values can be much lower still, as Si₃N₄'s was at 100 K.", "numerical_tests": "In tests on three to fourteen oxide cells each, other k-points, a higher cutoff or HSE06 moved the value at 300 K by under 2%. Twice the atoms moved Al₂O₃'s by 2%, and SiO₂'s by −1 ± 8%. VASP's force constants, with our own sum, agreed within 3% in two cells.", "at_300_k_w_per_m_k": 1.01, "its_standard_error_over_the_cells": 0.03, "by_cell_at_300_k_w_per_m_k": {"1": 1.06, "2": 1.02, "3": 1.04, "4": 0.884, "5": 0.995, "6": 1.08}, "thermal_diffusivity_at_300_k_mm2_per_s": 0.496, "by_temperature_w_per_m_k": {"100 K": 0.439, "150 K": 0.653, "200 K": 0.81, "250 K": 0.926, "300 K": 1.01, "400 K": 1.13, "500 K": 1.21, "600 K": 1.25}}, "minimum_thermal_conductivity": {"method": "Cahill and Pohl's formula, for comparison, with the speeds of sound from Voigt's averages of VASP's r²SCAN+rVV10 elastic constants. For those a learned potential proposed how the ions follow a strain.", "known_error": "For about 75 oxides and nitrides, the value at 300 K was a median 1.0 times the measured one, and 0.7 to 1.6 for eight in ten. Such cells' Young's moduli average about a fifth under the measured ones, so the speeds are probably a tenth low.", "longitudinal_and_transverse_speeds_km_per_s": [7.23, 4.13], "at_300_k_w_per_m_k": 1.3, "at_high_temperature_w_per_m_k": 1.6}, "thermodynamics": {"method": "Our harmonic sums over the same r²SCAN+rVV10 modes of our DFT code, at constant volume.", "known_error": "They weren't checked against measurements. They leave out anharmonicity, expansion, the glass transition and the configurational entropy.", "heat_capacity_j_per_g_k": {"100 K": 0.21, "150 K": 0.352, "200 K": 0.475, "250 K": 0.579, "300 K": 0.665, "400 K": 0.792, "500 K": 0.876, "600 K": 0.931}, "vibrational_entropy_at_300_k_j_per_k_and_mole_of_atoms": 13.2, "zero_point_energy_mev_per_atom": 100.0}, "vibrations": {"method": "Our sums over the same harmonic r²SCAN+rVV10 modes and Allen–Feldman diffusivities of our DFT code, with the cells pooled. A participation ratio is 1 where all atoms share a mode's energy equally.", "known_error": "They weren't checked against measurements. In four cells of various glasses, VASP's wavenumbers agreed within about 5 cm⁻¹ (root mean square). So small a cell describes the lowest band poorly, and overstates a localised mode's participation ratio.", "columns": ["per cent of the modes", "their mean diffusivity in mm²/s", "per cent of the conductivity at 300 K", "their mean participation ratio at Γ", "per cent of the infrared intensity at Γ, by the Born charges of every cell"], "by_wavenumber_per_cm": {"0 to 100": [3.4, 1.047, 11.7, 0.28, 0.3], "100 to 200": [11.3, 0.687, 24.8, 0.39, 1.3], "200 to 300": [13.2, 0.574, 22.4, 0.44, 2.5], "300 to 400": [13.4, 0.482, 17.1, 0.47, 5.0], "400 to 500": [11.3, 0.384, 10.0, 0.44, 8.7], "500 to 600": [8.5, 0.327, 5.3, 0.36, 7.8], "600 to 700": [7.5, 0.281, 3.3, 0.31, 8.0], "700 to 800": [7.4, 0.209, 1.9, 0.27, 11.5], "800 to 900": [6.6, 0.191, 1.2, 0.19, 15.8], "900 to 1000": [6.6, 0.198, 1.0, 0.17, 17.2], "1000 to 1100": [6.8, 0.245, 0.9, 0.18, 14.1], "1100 to 1200": [3.2, 0.243, 0.3, 0.1, 6.0], "1200 to 1300": [0.7, 0.1, 0.0, 0.04, 1.3], "1300 to 1400": [0.2, 0.048, 0.0, 0.02, 0.6]}}, "dielectric_response": {"method": "Perturbation theory in r²SCAN+rVV10 by our DFT code, on a shifted 2×2×2 mesh, with the ions' part from the harmonic modes at Γ. One soft mode can dominate that part in a cell, so these are medians over every cell.", "known_error": "These weren't themselves checked against measurements. In 356 oxide cells both constants were a median 2% above those of a method in VASP, whose static constant erred by about 25% against measured oxides. That one was 1.6 to 1.8 times too high for five of nine films with much La or Zr, and only 0.4 to 0.6 of the four highest measured constants, those of Nb₂O₅, SrTa₂O₆, LaLuO₃ and a bismuth borate.", "electronic_dielectric_constant": 3.18, "static_dielectric_constant": 7.7, "mean_born_charges_e": {"Al": 2.8, "N": -2.23, "O": -1.9, "Si": 3.28, "Zr": 4.33}}, "run_times": ["r²SCAN+rVV10 relaxation, perturbation theory with a field and Allen–Feldman sums in our DFT code, 6 runs (98 to 103 atoms): 291 to 444 s each on 16 vCPUs (AMD EPYC)."]}